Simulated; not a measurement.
{"formula": "EuMg2Sb2", "space_group": "P-3m1", "property": "a calculation that gave no result", "of": {"calculation": "magnetocrystalline anisotropy", "settings": {"functional": "r2SCAN", "self-consistent": true}}, "method": {"name": "magnetocrystalline anisotropy, for the crystal as relaxed in r²SCAN+rVV10", "program": "dft"}, "notes": ["The remaining notes are on the crystal's structure and ground state.", "r²SCAN can make the volume of a compound of divalent Eu 5% too small.", "r²SCAN puts europium's filled 4f states too high, so the real gap may be much wider than r²SCAN's.", "With spin–orbit coupling a gap in r²SCAN+rVV10 is usually too narrow, so it needn't be nearer the real one than the gap without.", "r²SCAN+rVV10 can choose the wrong magnetic order, or give one to a crystal that really has none."], "caution": "The crystal's structure or ground state is in some doubt; see the notes after the results.", "structure": {"cell": {"a": 4.684, "c": 7.655}, "sites": [["Eu", "1a", 0, 0, 0], ["Mg", "2d", "1/3", "2/3", 0.3695], ["Sb", "2d", "1/3", "2/3", 0.7487]], "relaxed_in": "r²SCAN+rVV10", "starting_structure": "a measured one from the Crystallography Open Database"}, "ground_state": {"method": "r²SCAN+rVV10", "program": "dft", "energy_above_hull_meV_per_atom": 0, "magnetic_order": "antiferromagnetic", "kind_of_order_is_decided_in_this_method": false}, "notes_on_the_results": {"notes": ["The anisotropy is not settled, since in the self-consistent runs with spin–orbit coupling it has next to no gap. Second variation gives K = −0.278 MJ/m³, which isn't given as a value. Spin–orbit coupling is added to the collinear state by second variation. In r²SCAN the spin moments within atomic spheres are Eu ±6.92 μB. Without spin–orbit coupling, and on a rough k-mesh, the gap is about 0.1 eV. The finest k-mesh has 1,944 points, with 161 empty bands and a smearing of 0.05 eV.", "The remaining notes are on the crystal's structure and ground state.", "The magnetic order is undecided, since the lowest states are too close to rank with confidence."]}, "run_times": {"this_calculation": ["r²SCAN single point with force-theorem magnetic anisotropy (10 atoms, 72 k-points, spin-polarised): 54 s on 4 vCPUs (AMD EPYC).", "r²SCAN single point with force-theorem magnetic anisotropy, 2 runs (10 atoms, 72 k-points, spin-polarised): 56 s (576-point k-mesh for the non-self-consistent bands) and 2.2 min (1,944-point k-mesh for the non-self-consistent bands) on 16 vCPUs (AMD EPYC).", "pymatgen, Ewald sums of magnetic dipoles: 1 s on 4 vCPUs (Intel Xeon).", "r²SCAN+SOC single point (10 atoms, 576 k-points): 4.3 min on 16 vCPUs (AMD EPYC).", "Together these used 2.0 vCPU-hours."]}}